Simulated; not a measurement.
{"formula": "Ra2MoF8", "space_group": "C2/m", "property": "Bader charges", "method": {"name": "r²SCAN+U (U = 2.7 eV on Mo), with Bader's analysis of the density", "program": "our DFT code", "known_error": "In our tests on over 100 crystals, our DFT code's and VASP's mean charges of an element differed by 0.01 e in the median, and by about 0.3 e at most, in perchlorates, where our DFT code's match a calculation with all the electrons."}, "notes": ["Sites are numbered by element in the order of the structure's list, and are given only where an element's atoms differ by 0.05 e or more.", "A Bader charge is not an oxidation state: in a salt it's usually smaller, and in an alloy it also counts how the atoms share the space.", "Our own script averages the atoms' charges, and gives any maximum of the density on a bond between two like atoms of a non-metal or metalloid to those atoms.", "The values leave out spin–orbit coupling.", "The remaining notes are on the crystal's structure and ground state.", "Nearly all the compounds of Ra from which the hull is built are copies of like elements' compounds, so a missing competing phase is likelier than usual.", "The gap in r²SCAN+U may be too narrow, but a U on Mo or W can also open a gap in a crystal that is really a metal.", "r²SCAN+U can choose the wrong magnetic order, or give one to a crystal that really has none."], "caution": "The crystal's structure or ground state is in some doubt; see the notes after the results.", "structure": {"cell": {"a": 11.029, "b": 8.152, "c": 5.082, "beta": 109.08}, "sites": [["Ra", "4i", 0.335, 0, 0.642], ["Mo", "2a", 0, 0, 0], ["F", "4i", 0.1071, 0, 0.7679], ["F", "4i", 0.4113, 0, 0.1946], ["F", "8j", 0.1188, 0.165, 0.2424]], "relaxed_in": "r²SCAN+U (U = 2.7 eV on Mo)", "starting_structure": "a guess, made by putting other elements into another crystal's structure, with its cell estimated from like compounds, by learned potentials and a fit to DFT's volumes"}, "values": {"mean_charges_e": {"Ra": 1.78, "Mo": 2.64, "F": -0.78}, "charges_of_unlike_sites_e": {"F1": -0.71, "F2": -0.87, "F3": -0.76}, "mean_basin_volumes_Å3": {"Ra": 28.7, "Mo": 10.7, "F": 17.0}}, "ground_state": {"method": "r²SCAN+U", "program": "our DFT code", "energy_above_hull_meV_per_atom": 40, "magnetic_order": "ferromagnetic", "kind_of_order_is_decided_in_this_method": false}, "notes_on_the_results": {"notes": ["The basins leave out 5% of the cell, where the density is under 0.001 electrons per bohr³.", "The remaining notes are on the crystal's structure and ground state.", "Started from a learned potential's guess instead, DFT relaxes the crystal into another form, with space group P-1 and 16.66 Å³ per atom, which is 31 meV per atom lower, and which the energy above the hull doesn't count.", "The magnetic order is undecided, since the lowest states are too close to rank with confidence.", "The gap depends on the order: in r²SCAN+U and on the same k-points, another state, with opposed spins and no net moment, has a gap that is 0.06 eV wider."]}, "run_times": {"this_property": ["Our DFT code, r²SCAN+U single point with Bader charges (11 atoms, 192 k-points, spin-polarised): 57 s on 16 vCPUs (Intel Xeon)."]}}